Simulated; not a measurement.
{"material": "amorphous SiO₂/largely crystalline HfO₂ with an oxide layer of 75% Lu and 25% Sr", "family": "dipole layers between amorphous silica and largely crystalline hafnia", "design": {"dopant": "Lu", "codopant": "Sr", "share": 25}, "added_cations_1e14_per_cm2": {"Lu": 5.44, "Sr": 1.81}, "method": "Learned potentials made this structure. NEP89 quenched the two films, and PET-MAD relaxed them, and then, with every mass set to 25 u, melted the middle of the stack at 5000 K, held it at 3200 K for 4.5 ps, cooled it to 1400 K in 9 ps and then to 100 K, and relaxed it. r²SCAN at 500 eV (PAW, Γ point, dipole correction) then relaxed it for up to 12 steps, towards 0.12 eV/Å. Atoms tagged 0 stayed where the potentials put them, and those tagged 2 moved as one body. The undoped stacks' and crystalline oxides' values were calculated beforehand in the DFT code, with the same PAW files. A threshold shift is the vacuum step of a blank, which is the same stack with a layer of HfO₂, less this stack's.", "check_against_measurements": "This method missed its check: for six elements, differences between mean shifts were 0.32 V off, where 0.25 was allowed and predicting no change gives 0.44. That supports a large change's direction, and not its size. The other quantities are unchecked. No measured shift was compared for Lu. Measured with Sr alone, in other stacks: the most negative of five caps of unknown dose (Kirsch et al., Applied Physics Letters, 2008), whose shifts were 0.25 to 0.6 V in size (Sivasubramani et al., VLSI Symposium 2007).", "limits": "There is no silicon channel, gate metal or fixed charge, and the layer was put at the interface by hand. The potentials have no explicit long-range electrostatics. PET-MAD's energies favour large dipoles more than r²SCAN's do, so it probably exaggerates differences between layers. The slab's free faces can set its gap. The melt's height is fixed by an assumed volume for each oxide, which the added thickness mostly repeats.", "note": "This is one small glass. Its step scatters from glass to glass by 0.6 to 1.2 V, depending on the layer, so only the mean of many is a prediction. A state's shares are as the DFT code divides it among the atoms, and another division would give other shares.", "zero_of_the_shifts": "The blank only adds HfO₂ to HfO₂, which should shift nothing, yet its vacuum step lies 0.26 ± 0.05 V from that of the stack with no layer, for an unknown cause. So the zero of these shifts is unsure by about that much, and those from the blank were mostly more negative than the measured ones.", "threshold_shift_of_all_cells_V": {"mean": -0.418, "standard_error": 0.079, "cells": 126, "mean_from_the_stack_with_no_layer": -0.154}, "r2SCAN": {"vacuum_step_hafnia_less_silica_eV": -2.144, "slab_gap_eV": 3.405, "highest_filled_state_shares": {"Si": 0.01, "O": 0.88, "Hf": 0.02, "Lu": 0.09, "Sr": 0.01}, "lowest_empty_state_shares": {"Si": 0.0, "O": 0.41, "Hf": 0.58, "Lu": 0.01, "Sr": 0.0}, "threshold_shift_V": 0.123, "largest_force_left_eV_per_angstrom": 0.077, "dopants": {"Lu": {"effective_coordination_number": 4.81, "oxygen_bond_angstrom": 2.177, "share_of_its_oxygens_on_Si": 0.44, "share_of_its_oxygens_on_Hf": 0.67}, "Sr": {"effective_coordination_number": 5.26, "oxygen_bond_angstrom": 2.528, "share_of_its_oxygens_on_Si": 0.5, "share_of_its_oxygens_on_Hf": 0.5}}, "Si_O_Si_bridges": 40, "oxygens_on_one_Si": 16, "O_O_bonds": 0}, "structure_from_the_learned_potentials": {"cell_angstrom": [10.5, 10.5, 29.0], "elements": "Si O O Si O O Si O O O O O O O O O O O Si Si O Si O O O O Si Si O O Si O O Si Si O Si O Si Si O O O O Si Si O O O O O O O Si Si O O O Si Si Si O O Si O O O Si O O O Si O Hf Hf O Hf O O O Hf O O Hf O O O O O O Hf Hf Hf O O O O Hf O Hf Hf O O Hf Hf O O Hf O Hf Hf O Hf O Hf O Hf O O O O O Hf O O Hf O O O Hf O O O O O O O O O O O Hf O Hf O Lu O Lu O Lu O O Sr O Lu O O Lu O O O Sr Lu", "tags": "1101100101110010011011110110010001000101000001111001001000110110100010101112221221122122211212112222111212211222211211112211221211212112212211121111111111111111111", "positions_angstrom": [[6.376, 9.703, 14.619], [3.413, 6.885, 9.712], [6.627, 9.704, 5.414], [9.891, 1.061, 11.154], [8.716, 5.944, 11.871], [6.718, 4.893, 7.608], [4.509, 2.993, 8.321], [5.906, 2.867, 9.1], [7.6, 8.615, 7.706], [10.237, 0.2, 20.047], [6.26, 6.463, 12.199], [7.443, 9.401, 10.46], [5.556, 5.339, 5.271], [1.045, 4.351, 5.932], [3.94, 9.565, 9.785], [8.348, 3.036, 8.272], [1.243, 9.675, 5.545], [7.309, 4.554, 10.304], [10.266, 5.402, 11.693], [0.204, 8.68, 6.322], [3.075, 8.375, 11.977], [8.038, 9.755, 11.957], [6.528, 0.716, 15.158], [1.434, 8.636, 10.202], [4.457, 6.346, 7.391], [7.464, 8.74, 15.419], [3.015, 8.338, 10.375], [7.862, 9.688, 6.491], [9.864, 2.401, 6.235], [1.984, 3.089, 10.731], [4.021, 10.445, 8.431], [7.293, 3.114, 5.823], [2.915, 6.08, 5.298], [0.687, 3.386, 9.865], [3.371, 5.82, 8.453], [4.822, 3.277, 6.742], [7.117, 3.914, 8.852], [10.156, 10.471, 9.991], [1.555, 5.878, 6.187], [7.272, 5.998, 11.048], [3.652, 4.265, 8.871], [3.831, 10.454, 5.311], [1.917, 5.953, 7.769], [3.85, 1.557, 8.52], [6.113, 4.17, 6.27], [0.408, 0.851, 14.006], [7.045, 6.951, 9.739], [0.724, 6.671, 11.959], [9.429, 9.036, 12.429], [1.891, 1.73, 6.164], [5.171, 9.845, 7.449], [8.425, 0.862, 11.843], [8.015, 0.734, 6.98], [0.844, 2.901, 6.668], [9.411, 4.052, 17.49], [9.223, 9.119, 5.813], [2.683, 10.059, 7.595], [0.941, 3.118, 8.282], [0.071, 9.002, 9.482], [7.818, 8.29, 9.318], [2.395, 0.167, 6.109], [0.201, 4.392, 12.891], [9.863, 2.534, 18.086], [8.362, 2.306, 6.801], [9.964, 2.467, 10.44], [4.749, 7.971, 5.392], [0.517, 7.113, 5.93], [4.431, 6.442, 5.776], [9.372, 7.948, 9.677], [0.293, 8.938, 7.929], [0.073, 4.879, 10.18], [5.069, 9.499, 5.85], [2.313, 7.49, 14.316], [6.646, 1.965, 19.719], [0.821, 8.216, 13.074], [3.786, 9.055, 21.909], [4.904, 7.306, 22.198], [6.269, 0.303, 23.671], [0.251, 4.984, 17.53], [3.785, 5.56, 21.91], [4.901, 0.305, 22.196], [8.313, 5.1, 18.168], [9.432, 0.762, 14.675], [7.567, 9.049, 23.299], [3.786, 2.057, 21.908], [10.306, 7.572, 19.976], [9.037, 5.552, 21.91], [6.313, 2.049, 21.712], [8.711, 0.299, 23.721], [2.186, 0.16, 19.345], [8.992, 9.125, 19.425], [2.318, 9.053, 23.303], [4.266, 3.859, 18.184], [3.462, 3.807, 23.722], [4.623, 3.414, 16.262], [7.68, 3.557, 19.916], [8.711, 3.798, 23.72], [4.901, 3.808, 22.196], [8.716, 7.301, 23.727], [7.564, 2.048, 23.297], [3.849, 0.634, 18.336], [3.208, 0.524, 16.454], [10.096, 9.152, 17.794], [2.316, 2.056, 23.298], [3.841, 7.055, 18.465], [1.02, 3.806, 23.672], [9.038, 9.049, 21.909], [1.367, 8.862, 19.24], [2.327, 8.197, 17.489], [10.155, 7.301, 22.201], [10.151, 3.8, 22.197], [1.067, 9.044, 21.719], [7.566, 5.55, 23.299], [2.856, 5.298, 18.363], [5.998, 9.049, 19.626], [3.468, 7.308, 23.729], [0.774, 2.006, 19.422], [2.466, 7.368, 19.885], [2.66, 2.479, 18.467], [5.033, 0.341, 20.114], [6.314, 9.047, 21.715], [6.274, 7.301, 23.672], [3.045, 2.322, 15.409], [3.902, 2.369, 13.714], [6.27, 3.804, 23.67], [2.316, 5.556, 23.302], [5.078, 7.292, 20.086], [1.063, 2.049, 21.714], [10.094, 7.575, 14.607], [4.848, 4.372, 14.366], [6.314, 5.551, 21.714], [7.502, 0.024, 19.33], [1.064, 5.55, 21.716], [0.256, 3.768, 20.145], [0.486, 0.919, 12.379], [3.462, 0.307, 23.721], [9.036, 2.048, 21.906], [6.729, 3.874, 14.003], [1.024, 7.3, 23.677], [1.02, 0.305, 23.672], [4.684, 9.109, 18.115], [6.894, 5.385, 19.523], [5.429, 5.617, 18.126], [10.152, 0.3, 22.197], [5.237, 6.204, 14.898], [2.967, 9.049, 15.567], [4.869, 9.054, 14.639], [2.266, 3.598, 12.703], [6.837, 9.573, 13.025], [7.819, 2.327, 14.808], [7.541, 7.73, 19.332], [3.8, 5.08, 12.78], [7.641, 6.269, 14.325], [8.888, 3.777, 15.973], [4.362, 7.129, 13.143], [2.638, 4.234, 15.003], [1.112, 9.933, 14.505], [0.991, 5.616, 19.445], [1.219, 2.113, 14.545], [5.386, 1.97, 18.174], [5.18, 3.786, 20.023], [0.755, 5.493, 15.219], [9.458, 9.26, 15.664]]}, "structure_after_r2SCAN": {"cell_angstrom": [10.5, 10.5, 29.0], "elements": "Si O O Si O O Si O O O O O O O O O O O Si Si O Si O O O O Si Si O O Si O O Si Si O Si O Si Si O O O O Si Si O O O O O O O Si Si O O O Si Si Si O O Si O O O Si O O O Si O Hf Hf O Hf O O O Hf O O Hf O O O O O O Hf Hf Hf O O O O Hf O Hf Hf O O Hf Hf O O Hf O Hf Hf O Hf O Hf O Hf O O O O O Hf O O Hf O O O Hf O O O O O O O O O O O Hf O Hf O Lu O Lu O Lu O O Sr O Lu O O Lu O O O Sr Lu", "tags": "1101100101110010011011110110010001000101000001111001001000110110100010101112221221122122211212112222111212211222211211112211221211212112212211121111111111111111111", "positions_angstrom": [[6.57, 9.44, 14.569], [3.438, 6.874, 9.713], [6.627, 9.704, 5.414], [9.981, 0.976, 11.175], [8.846, 5.883, 11.856], [6.718, 4.893, 7.608], [4.509, 2.993, 8.321], [5.896, 2.886, 9.119], [7.6, 8.615, 7.706], [10.594, -0.223, 19.882], [6.391, 6.348, 12.206], [7.573, 9.38, 10.438], [5.556, 5.339, 5.271], [1.045, 4.351, 5.932], [3.943, 9.565, 9.787], [8.348, 3.036, 8.272], [1.243, 9.675, 5.545], [7.395, 4.51, 10.304], [10.375, 5.283, 11.67], [0.204, 8.68, 6.322], [3.156, 8.297, 11.976], [8.213, 9.608, 11.937], [6.725, 0.483, 15.012], [1.458, 8.606, 10.252], [4.457, 6.346, 7.391], [7.635, 8.501, 15.42], [3.055, 8.321, 10.372], [7.862, 9.688, 6.491], [9.864, 2.401, 6.235], [2.017, 2.956, 10.676], [4.021, 10.445, 8.431], [7.293, 3.114, 5.823], [2.915, 6.08, 5.298], [0.7, 3.297, 9.858], [3.371, 5.82, 8.453], [4.822, 3.277, 6.742], [7.117, 3.914, 8.852], [10.172, 10.415, 9.98], [1.555, 5.878, 6.187], [7.399, 5.946, 11.037], [3.652, 4.265, 8.871], [3.831, 10.454, 5.311], [1.917, 5.953, 7.769], [3.85, 1.557, 8.52], [6.113, 4.17, 6.27], [0.612, 0.629, 13.956], [7.103, 6.922, 9.757], [0.917, 6.49, 11.86], [9.636, 8.908, 12.313], [1.891, 1.73, 6.164], [5.171, 9.845, 7.449], [8.555, 0.752, 11.978], [8.015, 0.734, 6.98], [0.844, 2.901, 6.668], [9.67, 3.615, 17.26], [9.223, 9.119, 5.813], [2.683, 10.059, 7.595], [0.941, 3.118, 8.282], [0.103, 8.945, 9.484], [7.875, 8.248, 9.292], [2.395, 0.167, 6.109], [0.302, 4.246, 12.848], [10.19, 2.135, 17.904], [8.362, 2.306, 6.801], [9.982, 2.387, 10.467], [4.749, 7.971, 5.392], [0.517, 7.113, 5.93], [4.431, 6.442, 5.776], [9.426, 7.859, 9.634], [0.293, 8.938, 7.929], [0.098, 4.782, 10.146], [5.069, 9.499, 5.85], [2.47, 7.24, 14.214], [7.0, 1.585, 19.535], [1.023, 8.051, 12.936], [4.155, 8.644, 21.732], [5.272, 6.895, 22.02], [6.638, -0.108, 23.493], [0.459, 4.618, 17.376], [4.154, 5.149, 21.732], [5.27, -0.106, 22.018], [8.496, 4.61, 17.9], [9.651, 0.468, 14.627], [7.936, 8.638, 23.121], [4.155, 1.646, 21.73], [10.636, 7.153, 19.82], [9.406, 5.141, 21.732], [6.682, 1.638, 21.534], [9.08, -0.112, 23.543], [2.537, -0.231, 19.199], [9.313, 8.708, 19.273], [2.687, 8.642, 23.125], [4.572, 3.484, 18.022], [3.831, 3.396, 23.544], [4.874, 3.073, 16.105], [8.032, 3.168, 19.792], [9.08, 3.387, 23.542], [5.27, 3.397, 22.018], [9.085, 6.89, 23.549], [7.932, 1.638, 23.119], [4.181, 0.266, 18.173], [3.473, 0.235, 16.321], [10.407, 8.763, 17.651], [2.685, 1.644, 23.12], [4.142, 6.669, 18.289], [1.389, 3.395, 23.494], [9.407, 8.638, 21.732], [1.69, 8.489, 19.115], [2.604, 7.818, 17.355], [10.524, 6.89, 22.024], [10.52, 3.39, 22.019], [1.436, 8.633, 21.541], [7.935, 5.139, 23.121], [3.146, 4.914, 18.196], [6.32, 8.653, 19.431], [3.836, 6.897, 23.551], [1.105, 1.605, 19.236], [2.8, 6.984, 19.727], [2.974, 2.109, 18.349], [5.386, -0.051, 19.941], [6.683, 8.636, 21.537], [6.643, 6.89, 23.494], [3.261, 2.035, 15.284], [4.044, 2.124, 13.56], [6.639, 3.393, 23.492], [2.684, 5.145, 23.124], [5.41, 6.901, 19.903], [1.432, 1.638, 21.536], [10.263, 7.363, 14.468], [5.008, 4.137, 14.256], [6.683, 5.14, 21.536], [7.839, -0.382, 19.175], [1.433, 5.138, 21.538], [0.604, 3.36, 19.974], [0.64, 0.815, 12.332], [3.831, -0.104, 23.543], [9.404, 1.637, 21.728], [6.903, 3.697, 13.886], [1.393, 6.889, 23.499], [1.389, -0.106, 23.494], [4.988, 8.744, 17.942], [7.196, 4.984, 19.332], [5.712, 5.233, 17.957], [10.521, -0.111, 22.019], [5.331, 5.965, 14.836], [3.163, 8.768, 15.469], [5.066, 8.794, 14.558], [2.385, 3.374, 12.645], [7.052, 9.277, 12.995], [8.024, 2.038, 14.45], [7.864, 7.312, 19.154], [3.932, 4.857, 12.682], [7.786, 6.057, 14.293], [9.175, 3.324, 15.746], [4.467, 6.906, 13.063], [2.852, 3.972, 14.95], [1.357, 9.72, 14.387], [1.294, 5.225, 19.252], [1.396, 1.896, 14.514], [5.704, 1.609, 18.013], [5.541, 3.402, 19.854], [1.001, 5.323, 15.124], [9.661, 8.994, 15.578]]}, "run_times": ["melt and quench of 2 cells with the learned potential PET-MAD, 64 runs (163 atoms): 2,035 to 5,457 s each on 4 vCPUs (AMD EPYC, Intel Xeon).", "r²SCAN relaxation, 127 runs (163 atoms): 138 to 1,285 s each on 16 vCPUs (AMD EPYC, Intel Xeon).", "HSE06 single point, 4 runs (163 atoms): 678 to 1,212 s each on 16 vCPUs (Intel Xeon)."]}